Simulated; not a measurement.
{"formula": "Sr3Pt2Al2", "space_group": "Pbcm", "property": "orbital make-up of the electronic states", "method": {"name": "r²SCAN, with Löwdin's projections of the states", "program": "our DFT code", "known_error": "In our tests on 61 crystals, our DFT code and VASP agreed within 0.05 eV on a centre and 1 point on a share nine times in ten, but another choice of orbitals often changes a share by 10 to 60% of itself, and typically moves a centre by 0.1 eV, or by 0.3 for an early metal's d and 0.7 for a metal's p."}, "notes": ["Our DFT code projects the states on free atoms' orbitals, made orthogonal by Löwdin's method, and our own script averages over energy, so counts and shares are approximate.", "A shell's centre is the mean energy of the middle 80% of its filled states, over all its element's atoms, and its marks are the means around their 10% and 90% points. Its count includes its share of the bonds, so a formally empty shell has one too.", "Energies are from the Fermi level, and states are counted down to −12 eV, or −17 for Al 3p. A shell may have gaps between its marks, so its centre is a mean and needn't be a level. Weight in a distant band can pull a mark far out, and the centre too.", "Densities of states are of both spins, and are converged to about 5%, except beside narrow peaks and in dips. Those at the Fermi level are averaged over about 0.1 eV, so beside a steep edge they take in its tail.", "The rest of the states lies in shells that aren't named, such as most elements' outer s, or in no orbital, as between the atoms. Most metals' empty p shells aren't projected on, so their neighbours' counts and shares take in part of that weight.", "The empty d shell of Sr is projected on for the shares, and not for the counts.", "The d shell of Sr is wide enough to take in part of the neighbours' states, so its weight at the Fermi level can be too high.", "These states are calculated without spin–orbit coupling, which would split Pt 5d."], "structure": {"cell": {"a": 6.235, "b": 8.263, "c": 14.082}, "sites": [["Sr", "4d", 0.1391, 0.229, 0.25], ["Sr", "8e", 0.3596, 0.6071, 0.5973], ["Pt", "8e", 0.131, 0.5261, 0.092], ["Al", "4c", 0.0945, 0.25, 0], ["Al", "4d", 0.3235, 0.5795, 0.25]], "relaxed_in": "r²SCAN", "starting_structure": "a calculated one from the Alexandria database"}, "values": {"filled_shells": {"Pt 5d": {"electrons_per_atom": 9.3, "centre_eV": -3.28, "lower_mark_eV": -4.3, "upper_mark_eV": -2.4}, "Al 3p": {"electrons_per_atom": 2.7, "centre_eV": -2.01, "lower_mark_eV": -4.5, "upper_mark_eV": -0.2}}, "states_at_the_fermi_level_per_eV_per_atom": 0.5, "mean_states_per_eV_per_atom_in_ranges_from_the_fermi_level": {"−1.5 to 0 eV": 0.46, "−0.3 to 0 eV": 0.57, "0 to 0.3 eV": 0.44, "0 to 1.5 eV": 0.63}, "shares_at_the_fermi_level_percent": {"Al 3p": 44, "Sr 4d": 33, "Pt 5d": 10, "the rest": 13}, "states_at_the_fermi_level_per_eV_per_atom_of_its_element": {"Sr 4d": 0.39, "Pt 5d": 0.17, "Al 3p": 0.77}}, "ground_state": {"method": "r²SCAN", "program": "our DFT code", "energy_above_hull_meV_per_atom": 44, "magnetic_order": "none"}, "notes_on_the_results": {"notes": ["Within 1.5 eV of the Fermi level the density of states, per eV and atom and averaged over about 0.1 eV, is highest (0.94) at +1.00 eV. Within 1.5 eV of the Fermi level it is lowest (0.34) at −1.25 eV."]}, "run_times": {"this_property": ["Our DFT code, r²SCAN single point with density of states, 2 runs (28 atoms, 90 k-points, 440-point k-mesh for the density of states): 61 s to 2.1 min each on 16 vCPUs.", "Of these, the runs added for the analysis of the shells (methods run: r²SCAN) used 34 vCPU-minutes.", "Of these, the runs added for the analysis of the Fermi level (methods run: r²SCAN) used 16 vCPU-minutes.", "A calculation may also rest on runs that weren't added for it."]}}